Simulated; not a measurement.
{"formula": "ZnTe", "space_group": "F-43m", "property": "a dopant's or impurity's charge states, levels and formation energy", "of": {"defect": "Si on Te's site"}, "series": ["Guests on Te's site in ZnTe (F-43m)", "Si on Te's site in different crystals"], "results": {"r²SCAN+rVV10": {"method": {"name": "r²SCAN+rVV10 supercell at one k-point, searched from several starting structures in PBEsol, corrected for its size, and set against HSE06's band edges, with the energies of the states that are stable or nearly so from a larger supercell of 128 atoms", "program": "VASP 6.6.1 for the supercells and the alignment of the band edges, and our DFT code for the host's permittivities, gap in HSE06 and competing phases, with our own scripts for the search, the relaxations and the size correction", "known_error": "As it's run here, against 16 measured levels of s and p elements on a site (12 in Si or Ge), this method was 0.09 eV off on average, or 7% of the gap (34% at worst), where guessing mid-gap is 31% off. That passed our mark. It gave no value for 2 more. The tests of the method as it's run here weren't blind: the calculation, and our rules for which values count, were refined after results on those cases had been seen, though nothing was fitted to them. Formation energies were checked only for 8 interstitial 3d metals in Si, and were 0.43 eV (16%) from measured ones on average, and mostly too low.", "formation_energies": "They are VASP's, all raised by 0.01 eV, which is our DFT code's difference from it on single points at a charge of −2, each with its own elements. That is because VASP's PAW files here are lighter."}, "values": {"host_band_gap_in_HSE06_eV": 2.32, "stable_charges": [0, -1, -2], "further_charges_may_be_stable": true, "transition_levels": [{"charges": "0/-1", "above_valence_band_eV": null, "below_conduction_band_eV": null}, {"charges": "-1/-2", "above_valence_band_eV": 1.14, "below_conduction_band_eV": 1.18}], "formation_energy_with_fermi_level_at_valence_band_top_eV": {"+2": 3.03, "0": null, "-1": 2.98, "-2": 4.12}, "formation_energy_with_fermi_level_in_mid_gap_eV": 1.79, "growth_for_these_energies": {"favours_the_defect": "most", "chemical_potentials_from_elements_at_0_K_eV": {"Si": 0.0, "Te": -1.07}, "in_equilibrium_with": ["elemental Si", "elemental Zn"]}, "unpaired_electrons": {"0": null, "-1": 1, "-2": 0}}, "bader_charges": {"method": "Bader's partition of r²SCAN+rVV10's density in our DFT code, on VASP's structures and spins, in units of e. They are usually much smaller than formal charges.", "by_the_cell's_charge": {"0": {"guest": -0.2, "atom_that_it_replaces": -0.6, "nearest_neighbours": [{"element": "Zn", "count": 4, "mean_charge": 0.43, "in_the_perfect_crystal": 0.6}]}, "−1": {"guest": -0.23, "atom_that_it_replaces": -0.6, "nearest_neighbours": [{"element": "Zn", "count": 4, "mean_charge": 0.41, "in_the_perfect_crystal": 0.6}]}, "−2": {"guest": -0.21, "atom_that_it_replaces": -0.6, "nearest_neighbours": [{"element": "Zn", "count": 4, "mean_charge": 0.35, "in_the_perfect_crystal": 0.6}]}}}, "second_code": {"method": "Our DFT code repeated the stable states in r²SCAN+rVV10 as single points on VASP's structures and spins, with its own PAW files and its own energies of the elements. It then searched each for a lower electronic state, with the spin free and the atoms held. The structures, the band edges, any change in a larger supercell and any hydrogen-like estimate are taken from the first calculation, so those aren't checked.", "levels_above_valence_band": {"(−1/−2)": {"VASP_eV": 1.14, "dft_eV": 1.14, "difference_as_percent_of_the_gap": -0.2}}, "formation_energy_from_the_elements_in_mid_gap": {"VASP_eV": 2.85, "dft_eV": 2.86, "difference_as_percent": 0.2}, "search_by_charge": {"0": "It found no state more than 0.05 eV lower.", "−1": "It found no state more than 0.05 eV lower.", "−2": "It found no state more than 0.05 eV lower."}}, "g0w0": {"method": "Our DFT code ran G₀W₀ from r²SCAN, without spin–orbit coupling, on the host's own cell, with a k-mesh of 4×4×4, and on the defect's closed shells, with the supercell's 54 sites and one k-point. A closed shell's quasiparticle gives the level with the atoms held, and our own code corrects that for the cell's size, taking its charge as a point. VASP's energy of the relaxation that follows is added where an electron leaves, and subtracted where one arrives. A level that takes several electrons at once is the mean of its steps. These levels weren't converged in the cell's size or checked against measurements, and a d or f level can depend strongly on the functional from which G₀W₀ starts.", "host's_gap_eV": 2.53, "levels": {"(−1/−2)": {"r²SCAN+rVV10's_level_as_percent_of_HSE06's_gap": 49, "G₀W₀'s_level_above_its_valence_band_eV": 1.24, "as_percent_of_its_gap": 49, "steps": [{"from_charge": -2, "to_charge": -1, "G₀W₀'s_level_with_the_atoms_held_eV": 1.12, "r²SCAN+rVV10's_relaxation_energy_eV": 0.2, "change_in_a_larger_supercell_eV": -0.08}]}}}}, "HSE06": {"method": {"name": "HSE06 supercell at one k-point, with the atoms relaxed from where r²SCAN+rVV10 left them after a search in PBEsol, and also from where the other hybrid did, and corrected for its size, with r²SCAN+rVV10's changes of energy in a larger supercell of 128 atoms", "program": "Our DFT code, after the semilocal runs in VASP 6.6.1, with our own scripts for the search, the relaxations and the size correction", "known_error": "As it's run here, against 18 measured levels of s and p elements on a site (13 in Si or Ge), this method was 0.08 eV off on average, or 9% of the gap (36% at worst), and mostly too high, where guessing mid-gap is 32% off. That passed our mark. The tests of the method as it's run here weren't blind: the calculation, and our rules for which values count, were refined after results on those cases had been seen, though nothing was fitted to them."}, "values": {"host_band_gap_eV": 2.32, "stable_charges": [1, 0, -1, -2], "transition_levels": [{"charges": "+1/0", "above_valence_band_eV": 0.11, "below_conduction_band_eV": 2.22}, {"charges": "0/-1", "above_valence_band_eV": 0.45, "below_conduction_band_eV": 1.87}, {"charges": "-1/-2", "above_valence_band_eV": 1.13, "below_conduction_band_eV": 1.19}]}}, "DD-RSH-CAM": {"method": {"name": "DD-RSH-CAM supercell at one k-point, with the atoms relaxed from where r²SCAN+rVV10 left them after a search in PBEsol, and corrected for its size, with r²SCAN+rVV10's changes of energy in a larger supercell of 128 atoms", "program": "Our DFT code, after the semilocal runs in VASP 6.6.1, with our own scripts for the search, the relaxations and the size correction", "known_error": "As it's run here, against 16 measured levels of s and p elements on a site (13 in Si or Ge), this method was 0.10 eV off on average, or 10% of the gap (42% at worst), and mostly too high, where guessing mid-gap is 31% off. That passed our mark. It gave no value for 2 more. The tests of the method as it's run here weren't blind: the calculation, and our rules for which values count, were refined after results on those cases had been seen, though nothing was fitted to them."}, "values": {"host_band_gap_eV": 2.81, "stable_charges": [1, 0, -1, -2], "transition_levels": [{"charges": "+1/0", "above_valence_band_eV": 0.22, "below_conduction_band_eV": 2.58}, {"charges": "0/-1", "above_valence_band_eV": 0.7, "below_conduction_band_eV": 2.1}, {"charges": "-1/-2", "above_valence_band_eV": 1.4, "below_conduction_band_eV": 1.41}]}}}, "formation_energy_from_the_elements_in_mid_gap": {"about": "The guest comes from its element at 0 K, and any atom that it replaces returns to its own, so no compound limits their chemical potentials. The Fermi level is in the middle of HSE06's gap, and each method has its own lowest charge there. The elements have r²SCAN's structures and magnetic orders in each method, but for weak moments and moves worth under 0.05 eV, and any change that r²SCAN found in a larger supercell is added in each. Unless it's noted otherwise, the r²SCAN and rev-vdW-DF2 values are VASP's, shifted by our DFT code's difference from it on single points in r²SCAN. The HSE06 value comes from the same code and supercells as its levels, with no dispersion forces. The rev-vdW-DF2 value comes from single points in VASP on r²SCAN's structures and spins, at each charge within 0.5 eV of the lowest in r²SCAN. HSE06's and rev-vdW-DF2's formation energies haven't been checked against measurements.", "r²SCAN+rVV10": {"program": "VASP, shifted towards our DFT code", "charge": -2, "energy_eV": 2.86}, "HSE06": {"program": "our DFT code", "charge": -2, "energy_eV": 3.09, "by_charge_with_fermi_level_at_valence_band_top_eV": {"+1": 3.72, "0": 3.83, "−1": 4.28, "−2": 5.41}}, "rev-vdW-DF2": {"program": "VASP, shifted towards our DFT code", "charge": -2, "energy_eV": 2.35}, "agreement": {"on_the_sign": "they agree", "spread_eV": 0.74, "spread_as_percent_of_the_mean_size": 27}}, "explaining_quantities": {"about": "These are for the first supercell, and the charges that came out stable, except those whose energy is only an estimate. Each functional relaxes from the last one's structure, and stops once it's predicted to gain under 8 meV more (16 in r²SCAN, after its first step), so distances may be a few hundredths of an Å off its own minimum, or still the last one's. One k-point can split bonds that should be equal, by as much as 6% for a soft centre in a narrow gap, and so a splitting of that size doesn't show a real distortion. A guest's move off its site may be false too. Orbitals are Kohn–Sham ones at the supercell's one k-point, which misses the band edges, and count from that functional's own valence-band top with no correction for the cell's charge, so they aren't transition levels. The nearest atoms needn't all be bonded.", "host_band_edges_on_r²SCAN+rVV10's_structure_with_the_mean_potentials_aligned": {"r²SCAN+rVV10": {"valence_band_top_eV": 0.0, "conduction_band_bottom_eV": 1.84}, "HSE06": {"valence_band_top_eV": -0.28, "conduction_band_bottom_eV": 2.05}}, "host_static_permittivity_in_r²SCAN_principal_values": [10.3, 10.3, 10.3], "r²SCAN+rVV10": {"moments_and_shares": "within VASP's atomic spheres", "nearest_atoms_of_the_replaced_atom_Å": {"Zn": [2.63, 2.63, 2.64, 2.64]}, "by_charge": {"0": {"is_settled": false, "no_atom_moved_in_this_functional": true, "nearest_atoms_Å": {"Zn": [2.34, 2.34, 2.46, 2.48]}, "guest_off_its_site_Å": 0.12, "largest_move_of_a_host_atom_Å": 0.35, "the_cell's_moment_μB": 0, "highest_filled_orbital": {"eV": -0.1, "percent_on_the_guest": 16}, "lowest_empty_orbital": {"eV": 0.3, "percent_on_the_guest": 16}}, "-1": {"no_atom_moved_in_this_functional": true, "nearest_atoms_Å": {"Zn": [2.33, 2.33, 2.4, 2.4]}, "guest_off_its_site_Å": 0.06, "largest_move_of_a_host_atom_Å": 0.32, "the_cell's_moment_μB": 1, "moment_on_the_guest_μB": 0.14, "highest_filled_orbital": {"eV": 0.13, "percent_on_the_guest": 10}, "lowest_empty_orbital": {"eV": 0.64, "percent_on_the_guest": 19}}, "-2": {"no_atom_moved_in_this_functional": true, "nearest_atoms_Å": {"Zn": [2.31, 2.32, 2.32, 2.32]}, "guest_off_its_site_Å": 0.04, "largest_move_of_a_host_atom_Å": 0.33, "the_cell's_moment_μB": 0, "highest_filled_orbital": {"eV": 0.49, "percent_on_the_guest": 17}, "lowest_empty_orbital": {"eV": 2.62, "percent_on_the_guest": 0}}}}, "HSE06": {"moments_and_shares": "Hirshfeld's and Voronoi's, in our DFT code", "nearest_atoms_of_the_replaced_atom_Å": {"Zn": [2.63, 2.63, 2.64, 2.64]}, "by_charge": {"+1": {"nearest_atoms_Å": {"Zn": [2.4, 2.45, 2.76, 2.77]}, "guest_off_its_site_Å": 0.18, "largest_move_of_a_host_atom_Å": 0.2, "the_cell's_moment_μB": 1, "moment_on_the_guest_μB": 0.51, "highest_filled_orbital": {"eV": -0.27, "percent_on_the_guest": 4}, "lowest_empty_orbital": {"eV": 0.42, "percent_on_the_guest": 28}}, "0": {"nearest_atoms_Å": {"Zn": [2.36, 2.36, 2.56, 2.59]}, "guest_off_its_site_Å": 0.22, "largest_move_of_a_host_atom_Å": 0.4, "the_cell's_moment_μB": 0, "highest_filled_orbital": {"eV": -0.17, "percent_on_the_guest": 21}, "lowest_empty_orbital": {"eV": 0.75, "percent_on_the_guest": 32}}, "-1": {"nearest_atoms_Å": {"Zn": [2.34, 2.35, 2.43, 2.44]}, "guest_off_its_site_Å": 0.09, "largest_move_of_a_host_atom_Å": 0.32, "the_cell's_moment_μB": 1, "moment_on_the_guest_μB": 0.36, "highest_filled_orbital": {"eV": 0.14, "percent_on_the_guest": 17}, "lowest_empty_orbital": {"eV": 1.15, "percent_on_the_guest": 30}}, "-2": {"nearest_atoms_Å": {"Zn": [2.32, 2.32, 2.32, 2.32]}, "guest_off_its_site_Å": 0.03, "largest_move_of_a_host_atom_Å": 0.33, "the_cell's_moment_μB": 0, "highest_filled_orbital": {"eV": 0.5, "percent_on_the_guest": 24}, "lowest_empty_orbital": {"eV": 3.16, "percent_on_the_guest": 0}}}}, "DD-RSH-CAM": {"moments_and_shares": "Hirshfeld's and Voronoi's, in our DFT code", "nearest_atoms_of_the_replaced_atom_Å": {"Zn": [2.63, 2.63, 2.64, 2.64]}, "by_charge": {"+1": {"nearest_atoms_Å": {"Zn": [2.42, 2.47, 2.77, 2.77]}, "guest_off_its_site_Å": 0.2, "largest_move_of_a_host_atom_Å": 0.21, "the_cell's_moment_μB": 1, "moment_on_the_guest_μB": 0.52, "highest_filled_orbital": {"eV": -0.25, "percent_on_the_guest": 4}, "lowest_empty_orbital": {"eV": 0.69, "percent_on_the_guest": 31}}, "0": {"nearest_atoms_Å": {"Zn": [2.41, 2.46, 2.58, 2.58]}, "guest_off_its_site_Å": 0.09, "largest_move_of_a_host_atom_Å": 0.23, "the_cell's_moment_μB": 2, "moment_on_the_guest_μB": 0.81, "highest_filled_orbital": {"eV": 0.0, "percent_on_the_guest": 11}, "lowest_empty_orbital": {"eV": 1.15, "percent_on_the_guest": 35}}, "-1": {"nearest_atoms_Å": {"Zn": [2.35, 2.35, 2.44, 2.44]}, "guest_off_its_site_Å": 0.1, "largest_move_of_a_host_atom_Å": 0.32, "the_cell's_moment_μB": 1, "moment_on_the_guest_μB": 0.38, "highest_filled_orbital": {"eV": 0.19, "percent_on_the_guest": 20}, "lowest_empty_orbital": {"eV": 1.51, "percent_on_the_guest": 33}}, "-2": {"nearest_atoms_Å": {"Zn": [2.33, 2.33, 2.33, 2.33]}, "guest_off_its_site_Å": 0.03, "largest_move_of_a_host_atom_Å": 0.32, "the_cell's_moment_μB": 0, "highest_filled_orbital": {"eV": 0.62, "percent_on_the_guest": 28}, "lowest_empty_orbital": {"eV": 3.56, "percent_on_the_guest": 0}}}}}, "structure": {"host": {"relaxed_in": "r²SCAN+rVV10", "relaxed_by": "our DFT code", "cell": {"a": 6.081}, "sites": [["Zn", "4a", 0, 0, 0], ["Te", "4c", 0.25, 0.25, 0.25]], "starting_structure": "a measured one from the Crystallography Open Database"}, "defect_in_r²SCAN+rVV10": {"supercell_vectors_Å": [[9.122, 0.0, -9.122], [0.0, 9.122, -9.122], [9.122, 9.122, 0.0]], "the_16_nearest_atoms_from_the_guest_by_charge_Å": {"0, not settled": [["Zn", 1.38, -1.27, 1.4], ["Zn", -1.36, -1.27, -1.41], ["Zn", -1.26, 1.67, 1.28], ["Zn", 1.28, 1.66, -1.33], ["Te", -2.94, 0.16, 2.94], ["Te", 2.95, 0.15, -2.96], ["Te", -3.02, -2.92, -0.03], ["Te", 3.04, -2.92, 0.02], ["Te", 0.02, -2.92, 3.03], ["Te", -0.01, -2.93, -3.04], ["Te", -3.01, 0.07, -3.02], ["Te", 3.02, 0.07, 3.02], ["Te", 3.01, 3.15, 0.0], ["Te", -3.02, 3.16, -0.02], ["Te", 0.03, 3.16, 3.03], ["Te", -0.03, 3.17, -3.05]], "-1": [["Zn", 1.36, -1.31, 1.38], ["Zn", -1.35, -1.31, -1.37], ["Zn", -1.3, 1.54, 1.31], ["Zn", 1.29, 1.54, -1.32], ["Te", 2.97, 0.1, -2.99], ["Te", -2.98, 0.1, 2.98], ["Te", 3.02, -2.97, 0.02], ["Te", -3.03, -2.97, -0.03], ["Te", 0.02, -2.98, 3.03], ["Te", -0.02, -2.98, -3.03], ["Te", -3.02, 0.01, -3.01], ["Te", 3.01, 0.01, 3.02], ["Te", 3.01, 3.09, -0.01], ["Te", 0.0, 3.1, 3.02], ["Te", -3.02, 3.1, 0.0], ["Te", -0.01, 3.1, -3.03]], "-2": [["Zn", -1.36, 1.31, 1.34], ["Zn", -1.32, -1.37, -1.33], ["Zn", 1.35, 1.32, -1.36], ["Zn", 1.33, -1.37, 1.32], ["Te", -0.04, 2.98, 3.0], ["Te", -3.01, 2.99, 0.03], ["Te", 3.02, 2.98, -0.05], ["Te", 3.01, -0.08, 2.99], ["Te", 0.04, 2.99, -3.02], ["Te", -3.0, -0.08, -3.01], ["Te", -3.03, -0.02, 3.02], ["Te", 3.03, -0.01, -3.04], ["Te", 0.02, -3.05, 3.01], ["Te", -3.02, -3.05, -0.03], ["Te", 3.02, -3.05, 0.01], ["Te", -0.02, -3.05, -3.03]]}}}, "notes": {"on all the methods": ["Charges from +2 to −2 were calculated, in a supercell of 54 atoms whose images lie 12.9 Å apart. There, at one mean-value k-point, away from Γ, VASP relaxed 50 defect structures with PBEsol, and then, with r²SCAN+rVV10, the best at each charge that the defect held. A relaxation stops, often at its first step in the second functional, once it is predicted to gain under 4 meV more in the first or 8 meV in the second (16 after its first step), and that gain is counted. One that runs out of steps may have up to 50 meV left. The size correction (after Kumagai and Oba) uses a static permittivity of 10.3. Of the structures in PBEsol, 32 began from random distortions, at charges of +1, 0, −1 and −2. Where PBEsol left other forms near the best there, the lowest few were relaxed in r²SCAN+rVV10 too. That stage found no clearly lower state that is counted. Since the first supercell's size can decide between close structures, one more of them, at a charge of 0, was relaxed in r²SCAN+rVV10 in a larger one too. No clearly lower state came of that.", "Only the nearest neighbours are listed, so longer bonds may be left out.", "Every value leaves out spin–orbit coupling, which in r²SCAN+rVV10 narrows the host's gap by 0.27 eV (15%).", "The host was relaxed with its symmetry kept. On a coarser k-mesh that both codes took, VASP's gap with the supercell's PAW files differs from our DFT code's in HSE06 by −0.140 eV (−6.0%), and in DD-RSH-CAM by −0.109 eV (−3.9%). The conduction-band bottom is set by our DFT code's gap, so depths below it from VASP's cells would change by as much against VASP's own.", "DD-RSH-CAM's share of exact exchange comes from the electronic permittivity in r²SCAN, and wasn't made self-consistent.", "The search can still miss a lower structure. In 91 settled defects of a random sample, twelve further random starting structures at each charge that they held lowered the least energy at some Fermi level by over 0.1 eV in 11, in r²SCAN's first supercell. The median of those falls was 0.4 eV (17% of the gap), and the largest 1.9 eV. Counting unstable charges too, 27 of 424 states fell by over 0.1 eV. This record's values include no such further random structures.", "To scale any error here, 0.1 eV is 4.3% of this crystal's gap in HSE06. The tests and other runs of ours that the methods' notes cite mostly used earlier builds of the programs."], "on r²SCAN+rVV10": ["Aligned by the mean electrostatic potential, HSE06's valence-band top lies 0.28 eV below r²SCAN+rVV10's, and its conduction-band bottom 0.21 eV above r²SCAN+rVV10's, whose gap is 1.84 eV with the supercell's settings. Unless it is said below, a deep level stays put while those edges move, so its depth changes by that edge's shift.", "With r²SCAN+rVV10, VASP also relaxed the states that are stable or nearly so in a larger supercell, of 128 atoms whose images lie 17.2 Å apart, and corrected them likewise. That changed their energies by +0.10 eV at +1, +0.16 eV at 0, +0.09 eV at −1 and +0.01 eV at −2. The results include those changes, while the structures and the relaxation that follows a capture are the first cell's. Any other charge takes the change of the nearest one that was repeated. Counting from the valence-band top, the first cell alone gave (0/−1) at 0.59 eV; (−1/−2) at 1.22 eV. Not all of that is settled.", "It isn't clear whether one of its orbitals shifts with a band edge from r²SCAN to HSE06, which leaves its donor level and its acceptor level unsettled.", "At a charge of −2, it has 4 Zn at 2.32 Å, where Te had 4 Zn at 2.63 Å. At a charge of −1, with one unpaired electron and 72% of the atoms' spin on one Si, two Te and two Zn, it has 4 Zn at 2.33 to 2.40 Å, where Te had 4 Zn at 2.63 Å. At a charge of 0, it has 4 Zn at 2.34 to 2.48 Å, where Te had 4 Zn at 2.63 Å.", "The atoms then move, by 2.9 amu^½ Å in mass-weighted distance, and give 0.23 eV to phonons, so the emission peaks at 0.95 eV. Of that relaxation, 0.07 eV is the correction for the cell's size, mostly for the ions' polarisation beyond it. The motion and its forces are only those within the cell. By the forces that set off that motion, the phonons' mean energy is 26 meV, and so the Huang–Rhys factor is 8.9. That makes the band 0.18 eV wide at half its height in the cold, and 0.27 eV at 300 K. The two states' parabolas cross 0.97 eV up, which is the classical barrier to capture without light. Any error in HSE06's gap passes into these energies. Stiff modes rule the phonons' mean energy, so the Huang–Rhys factor is a lower bound. In our tests of an earlier version of this method in GaN, emission peaks were 0.15 to 0.9 eV too low, or 4 to 26% of its gap.", "The spin isn't settled, since in the first supercell, with two unpaired electrons the charge of 0 lies only about 0.06 eV higher than with none.", "These further numbers aren't settled. At a charge of −1 the search for a trapped hole found one that is bound by 1.24 eV, but only 22% of it lies on its leading atom. The distortion that traps the hole costs 0.30 eV, so that its light would peak at 0.78 eV.", "These numbers aren't settled, and are only for information. With the Fermi level at the valence-band top, the formation energy came out at 2.48 eV at a charge of +1 and 2.44 eV at 0. Counted from the valence-band top, the runs put the level (0/−1) at 0.53 eV.", "With the Fermi level less than 0.27 eV below the conduction-band bottom its energy is below zero, so it would form until it had pushed the Fermi level back.", "At a charge of +2, where it isn't stable, the last carriers may be the band's own, which only so small a cell holds near the defect.", "The chemical potentials rest on energies at 0 K in r²SCAN+rVV10, by our DFT code, of the elements, the host and any competing phases, each relaxed within its symmetry and searched for lower magnetic states in small cells. Those phases were picked from lists of known and predicted crystals by earlier calculations and learned potentials' estimates, so one may have been missed. Unmeasured cells that seem to be only the host with a little of the guest weren't counted."], "on HSE06": ["Our DFT code then relaxed the perfect cell and seven of the defect's structures in HSE06, on the same lattice but without dispersion forces. The perfect cell's atoms hardly moved. The valence-band top is the perfect cell's highest level, moved by HSE06's step from its k-point to the true top, and the gap of 2.3 eV is HSE06's by our DFT code.", "At each structure's end our DFT code searched for a lower electronic state, with the net spin free. The atoms were held in that search, so it can miss a state that is lower only once they have moved. For the states that count it found none more than 0.03 eV lower.", "At a charge of 0 the defect was also relaxed from the structure and spin that it has in DD-RSH-CAM, which gave no clearly lower state that it holds tightly.", "With r²SCAN+rVV10, VASP also relaxed the states that are stable or nearly so in a larger supercell, of 128 atoms whose images lie 17.2 Å apart, and corrected them likewise. That changed their energies by +0.10 eV at +1, +0.16 eV at 0, +0.09 eV at −1 and +0.01 eV at −2. HSE06 wasn't run in that cell, and its energies at those charges are given the same changes. Any other charge takes the change of the nearest one that was repeated.", "Counting from the valence-band top, the study from r²SCAN+rVV10's energies, in the same gap, has (0/−1) at 0.53 eV; (−1/−2) at 1.14 eV. Not all of that study's levels are settled.", "At a charge of −2, it has 4 Zn at 2.32 Å, where Te had 4 Zn at 2.63 Å. At a charge of −1, with one unpaired electron and 36% of the atoms' spin on one Si, it has 4 Zn at 2.34 to 2.44 Å, where Te had 4 Zn at 2.63 Å. At a charge of 0, it has 4 Zn at 2.36 to 2.59 Å, where Te had 4 Zn at 2.63 Å. At a charge of +1, with one unpaired electron and 45% of the atoms' spin on one Si, it has 4 Zn at 2.40 to 2.77 Å, where Te had 4 Zn at 2.63 Å.", "At a charge of +2 it can rearrange, but the best such structure that was found misses being stable by 0.35 eV where it comes nearest: it has 2 Zn at 2.37 Å, where Te had 4 Zn at 2.63 Å (of which 2 Zn are now 3.49 to 3.92 Å away), and lies 0.8 Å off the site.", "The defect's own relaxation in HSE06 gained 0.39 eV at +2, 0.10 eV at +1, 0.07 eV at 0, 0.02 eV at −1 and 0.00 eV at −2.", "The atoms then move, by 3.6 amu^½ Å in mass-weighted distance, and give 0.32 eV to phonons, so the emission peaks at 0.87 eV. Of that relaxation, 0.07 eV is the correction for the cell's size, mostly for the ions' polarisation beyond it. The motion and its forces are only those within the cell. By the forces that set off that motion, the phonons' mean energy is 27 meV, and so the Huang–Rhys factor is 12. That makes the band 0.22 eV wide at half its height in the cold, and 0.31 eV at 300 K. The two states' parabolas cross 0.60 eV up, which is the classical barrier to capture without light. Any error in HSE06's gap passes into these energies. Stiff modes rule the phonons' mean energy, so the Huang–Rhys factor is a lower bound. This hybrid's light, as it's calculated here, wasn't checked against measurement.", "The level (+1/0) lies so near the valence-band top that the charge +1 may not be stable."], "on DD-RSH-CAM": ["Our DFT code then relaxed the perfect cell and six of the defect's structures in DD-RSH-CAM, on the same lattice but without dispersion forces. The perfect cell's atoms hardly moved. The valence-band top is the perfect cell's highest level, moved by DD-RSH-CAM's step from its k-point to the true top, and the gap of 2.8 eV is DD-RSH-CAM's by our DFT code. DD-RSH-CAM's share of exact exchange falls from 100% at short range to 13% at long range, which is the inverse of the crystal's electronic permittivity, and is half way between at 0.4 Å.", "At each structure's end our DFT code searched for a lower electronic state, with the net spin free. The atoms were held in that search, so it can miss a state that is lower only once they have moved. For the states that count it found none more than 0.03 eV lower.", "With r²SCAN+rVV10, VASP also relaxed the states that are stable or nearly so in a larger supercell, of 128 atoms whose images lie 17.2 Å apart, and corrected them likewise. That changed their energies by +0.10 eV at +1, +0.16 eV at 0, +0.09 eV at −1 and +0.01 eV at −2. DD-RSH-CAM wasn't run in that cell, and its energies at those charges are given the same changes. Any other charge takes the change of the nearest one that was repeated.", "Counting from the valence-band top, the study from r²SCAN+rVV10's energies, in HSE06's gap of 2.3 eV, has (0/−1) at 0.53 eV; (−1/−2) at 1.14 eV. Not all of that study's levels are settled.", "At a charge of −2, it has 4 Zn at 2.33 Å, where Te had 4 Zn at 2.63 Å. At a charge of −1, with one unpaired electron and 38% of the atoms' spin on one Si, it has 4 Zn at 2.35 to 2.44 Å, where Te had 4 Zn at 2.63 Å. At a charge of 0, with two unpaired electrons and 41% of the atoms' spin on one Si, it has 4 Zn at 2.41 to 2.58 Å, where Te had 4 Zn at 2.63 Å. At a charge of +1, with one unpaired electron and 47% of the atoms' spin on one Si, it has 4 Zn at 2.42 to 2.77 Å, where Te had 4 Zn at 2.63 Å.", "At a charge of +2 it can rearrange, but the best such structure that was found misses being stable by 0.25 eV where it comes nearest: it has 2 Zn at 2.40 Å, where Te had 4 Zn at 2.63 Å (of which 2 Zn are now 3.51 to 3.79 Å away), and lies 0.7 Å off the site.", "The defect's own relaxation in DD-RSH-CAM gained 0.38 eV at +2, 0.14 eV at +1, 0.07 eV at 0, 0.03 eV at −1 and 0.00 eV at −2.", "Of that relaxation, 0.07 eV is the correction for the cell's size, mostly for the ions' polarisation beyond it. The motion and its forces are only those within the cell. By the forces that set off that motion, the phonons' mean energy is 26 meV, and so the Huang–Rhys factor is 13. That makes the band 0.22 eV wide at half its height in the cold, and 0.32 eV at 300 K. The two states' parabolas cross 0.85 eV up, which is the classical barrier to capture without light. Any error in DD-RSH-CAM's gap passes into these energies. Stiff modes rule the phonons' mean energy, so the Huang–Rhys factor is a lower bound. This hybrid's light, as it's calculated here, wasn't checked against measurement."]}, "run_times": ["HSE06 single point, with a search for lower states, in our DFT code, 2 runs (54 atoms): 227 to 269 s each on 8 vCPUs (AMD EPYC, Intel Xeon).", "HSE06 relaxation, with a search for lower states, in our DFT code, 8 runs (54 atoms): 138 to 1,185 s each on 8 vCPUs (AMD EPYC, Intel Xeon).", "HSE06 band edges of the host in our DFT code (2 atoms): 6 s on 16 vCPUs (AMD EPYC).", "DD-RSH-CAM single point, with a search for lower states, in our DFT code, 2 runs (54 atoms): 128 to 371 s each on 8 vCPUs (AMD EPYC, Intel Xeon).", "DD-RSH-CAM relaxation, with a search for lower states, in our DFT code, 7 runs (54 atoms): 108 to 1,366 s each on 8 vCPUs (AMD EPYC, Intel Xeon).", "DD-RSH-CAM band edges of the host in our DFT code (2 atoms): 7 s on 16 vCPUs (AMD EPYC).", "HSE06 single point of a reference in our DFT code, 2 runs (2 to 3 atoms): 7 to 22 s each on 8 vCPUs (AMD EPYC).", "r²SCAN+rVV10 single point, with a search for lower states, in our DFT code, 4 runs (54 atoms): 39 to 217 s each on 8 vCPUs (AMD EPYC, Intel Xeon).", "r²SCAN+rVV10 single point of a reference in our DFT code, 2 runs (2 to 3 atoms): 5 to 9 s each on 8 vCPUs (AMD EPYC, Intel Xeon).", "G₀W₀ of the host in our DFT code (2 atoms): 7 s on 16 vCPUs (AMD EPYC).", "G₀W₀ of a doped supercell in our DFT code (54 atoms): 382 s on 16 vCPUs (Intel Xeon)."]}